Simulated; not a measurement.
{"formula": "C9H3F5O2", "space_group": "P-1", "property": "electric field gradients and quadrupole couplings", "method": {"name": "r²SCAN+rVV10", "program": "dft", "known_error": "In our tests on 74 crystals, 83 quadrupole couplings of various elements lay typically 10% from the measured ones, and within 25% four times in five, though small ones can be far off."}, "notes": ["The gradients are for atoms at rest. Vzz is the tensor's principal value of largest size. A coupling is the size of eQVzz/h, for the isotope's tabulated quadrupole moment Q (Stone, IAEA, INDC(NDS)-0833, 2021). A site's number counts its element's sites in the structure's order.", "Our tests had no ²H. Where water or a CH₃, NH₃ or NH₄ group turns, a measured coupling is an average, and can be far smaller.", "The remaining notes are on the crystal's structure and ground state.", "In a crystal of molecules, the gap in r²SCAN+rVV10 was typically 35 to 45% narrower than by G₀W₀ in our tests."], "caution": "Some of these results are doubtful; see the notes after them.", "structure": {"cell": {"a": 4.268, "b": 7.463, "c": 12.717, "alpha": 94.28, "beta": 92.34, "gamma": 103.95}, "sites": [["C", "2i", 0.004, 0.1153, 0.2907], ["C", "2i", 0.0219, 0.7397, 0.7678], ["C", "2i", 0.0266, 0.2217, 0.9326], ["C", "2i", 0.0503, 0.3968, 0.8845], ["C", "2i", 0.1673, 0.5947, 0.1933], ["C", "2i", 0.1866, 0.4374, 0.2509], ["C", "2i", 0.2464, 0.1406, 0.3702], ["C", "2i", 0.4276, 0.4574, 0.3325], ["C", "2i", 0.4607, 0.3131, 0.391], ["H", "2i", 0.2471, 0.5116, 0.9152], ["H", "2i", 0.2303, 0.1085, 0.037], ["H", "2i", 0.3509, 0.7211, 0.2169], ["O", "2i", 0.1862, 0.9207, 0.0933], ["O", "2i", 0.2573, 0.2325, 0.0068], ["F", "2i", 0.2067, 0.0483, 0.7274], ["F", "2i", 0.2598, 0.7743, 0.843], ["F", "2i", 0.2708, 0.0003, 0.4252], ["F", "2i", 0.3009, 0.6608, 0.5343], ["F", "2i", 0.3611, 0.3797, 0.6441]], "relaxed_in": "r²SCAN+rVV10", "starting_structure": "a measured one from the Crystallography Open Database"}, "values": {"sites": {"C1": {"Vzz_1e21_V_per_m2": 4.17, "asymmetry": 0.43}, "C2": {"Vzz_1e21_V_per_m2": 3.93, "asymmetry": 0.7}, "C3": {"Vzz_1e21_V_per_m2": 3.61, "asymmetry": 0.86}, "C4": {"Vzz_1e21_V_per_m2": 2.35, "asymmetry": 0.67}, "C5": {"Vzz_1e21_V_per_m2": 3.53, "asymmetry": 0.59}, "C6": {"Vzz_1e21_V_per_m2": 1.08, "asymmetry": 0.26}, "C7": {"Vzz_1e21_V_per_m2": 3.85, "asymmetry": 0.67}, "C8": {"Vzz_1e21_V_per_m2": 3.9, "asymmetry": 0.73}, "C9": {"Vzz_1e21_V_per_m2": 4.24, "asymmetry": 0.37}, "H1": {"Vzz_1e21_V_per_m2": 2.81, "asymmetry": 0.07, "isotope": "2H", "quadrupole_coupling_size_MHz": 0.194, "highest_NQR_line_MHz": 0.149}, "H2": {"Vzz_1e21_V_per_m2": 2.31, "asymmetry": 0.16, "isotope": "2H", "quadrupole_coupling_size_MHz": 0.16, "highest_NQR_line_MHz": 0.126}, "H3": {"Vzz_1e21_V_per_m2": 2.78, "asymmetry": 0.05, "isotope": "2H", "quadrupole_coupling_size_MHz": 0.192, "highest_NQR_line_MHz": 0.146}, "O1": {"Vzz_1e21_V_per_m2": -12.6, "asymmetry": 0.45, "Vzz_axis": "at 86° to its shortest bond (to C)", "isotope": "17O", "quadrupole_coupling_size_MHz": 7.81, "highest_NQR_line_MHz": 2.26}, "O2": {"Vzz_1e21_V_per_m2": 12.2, "asymmetry": 0.18, "Vzz_axis": "at 47° to the line to its nearest atom, an H", "isotope": "17O", "quadrupole_coupling_size_MHz": 7.53, "highest_NQR_line_MHz": 2.24}, "F1": {"Vzz_1e21_V_per_m2": 29.2, "asymmetry": 0.14}, "F2": {"Vzz_1e21_V_per_m2": 28.3, "asymmetry": 0.21}, "F3": {"Vzz_1e21_V_per_m2": 29.0, "asymmetry": 0.18}, "F4": {"Vzz_1e21_V_per_m2": 29.2, "asymmetry": 0.12}, "F5": {"Vzz_1e21_V_per_m2": 28.5, "asymmetry": 0.15}}}, "ground_state": {"method": "r²SCAN+rVV10", "program": "dft", "energy_above_hull_meV_per_atom": 306, "magnetic_order": "none"}, "notes_on_the_results": {"notes": ["By Löwdin's projections, O1's p orbital along the axis of Vzz holds 1.80 electrons, and the two across it 1.50 each on average; O2's p orbital along the axis of Vzz holds 1.37 electrons, and the two across it 1.73 each on average. These counts move charge from anions to cations, so they compare only between sites with like neighbours, and to about 0.03 electron. In our tests such counts followed large changes of a gradient, but not always those of about 10%.", "Where the asymmetry is near 1, Vzz's sign and axis say little.", "The remaining notes are on the crystal's structure and ground state.", "Its volume ends 5% smaller than in the measured structure from which it began. The calculation leaves out thermal and zero-point expansion."]}, "run_times": {"this_property": ["r²SCAN+rVV10 single point with electric field gradients (38 atoms, 112 k-points): 17 s on 16 vCPUs (AMD EPYC).", "r²SCAN+rVV10 single point (38 atoms, 112 k-points): 37 s on 16 vCPUs (Intel Xeon).", "Together these used 14 vCPU-minutes."]}}